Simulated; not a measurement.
{"subject": "a clean grain boundary", "material": "Ti (hcp)", "boundary": "(31-44) twin boundary", "method": "Plane-wave PAW DFT in our DFT code, at 0 K, without vibrations or spin–orbit coupling. The cell is a periodic bicrystal of 84 atoms, with two equivalent boundaries about 13 Å apart. r²SCAN relaxed its atoms (to 0.01 eV/Å, from a shaken start in place of the program's test for saddles) and its third vector, with the other two held at r²SCAN's bulk lattice. The boundary's energy is the bicrystal's excess over the perfect crystal, on the same k-points in the plane. The work of separation is the energy to part one boundary into two faces in the same repeat, so it has no plastic work and no larger reconstruction. The faces are as the cut leaves them, and may keep part of the boundary. r²SCAN relaxed the faces on a coarser mesh, and their energy is on the bicrystal's. The values in PBEsol and RPBE are single points on r²SCAN's structures, scaled evenly to each method's own bulk volume. The bicrystal's mesh has 58 k-points, a Gaussian smearing of 0.15 eV is extrapolated to none, and the smooth cutoff's middle is 450 eV in r²SCAN, 450 eV in PBEsol and 450 eV in RPBE. The search for lower electronic states was on for these energies.", "search": "Potentials only proposed the structures. 6,798 trials, many with annealing, varied the grains' slide and the boundary's number of atoms, in repeats of up to 2 coincidence cells. Most ran on the learned potential NEP89, and the learned potential PET-MAD ranked the best. The first two searches, which were independent, did not end on the same energy. r²SCAN relaxed 6 candidates, and this is the lowest that ended soundly, or the simplest within 0.003 J/m² plus 0.7% of it. The cut is the weakest that the potential found among 84 flat and wavy ones, with the two weakest compared in r²SCAN.", "lab_check": "This sort missed its lab check, of clean boundaries in metals. The median of three of our higher-energy boundaries stood for a polycrystal. The energies were measured hot, and ours are at 0 K. Works of separation are unchecked.", "our_tests": "These are of samples from all our crystals. Of 62 boundaries searched again, about three times as long and from other seeds, 4 fell by 3 to 5% in energy and no other by over 1%. In 30, grains 1.7 times as thick changed the energy by 1.3% on average (at most 6.5%), and the excess volume by 0.03 Å (10% of its mean). Relaxing 13 again, with no symmetry and the program's own tolerances and test for saddles, left 12 within 0.5%, while one grain of the other transformed. On six, VASP's r²SCAN was within 3% of our DFT code's in the work of separation, and in the energy within 4%, or 0.003 J/m² for a twin of 0.02.", "doubts": ["In our r²SCAN single points the ω phase lies about 15 meV an atom below hcp, so an ω-like core would be favoured.", "Some of these results are doubtful; see the notes after them."], "geometry": {"relation": "The upper grain is the lower one turned by 180° about the boundary's normal.", "disorientation_deg": 68, "lower_grain's_directions": {"x": "[11-2-3]"}, "r²SCAN_lattice_constants_A": [2.936, 2.936, 4.638], "in_series": ["twins by 180° about the boundary's normal"]}, "boundary_energy_J_m2": {"r²SCAN": 0.816, "PBEsol": 0.762, "RPBE": 0.77}, "work_of_separation_J_m2": {"r²SCAN": 3.33, "PBEsol": 3.72, "RPBE": 2.98}, "agreement": "The methods agree on the sign of the boundary's energy, and span 7% of r²SCAN's value. The methods agree on the sign of the work of separation, and span 22% of r²SCAN's value.", "r²SCAN_plain_faces": {"about": "r²SCAN relaxed the perfect crystal's slab, 14 Å thick or more and in its smallest repeat, at the flat cut on this plane that the potential found weakest. Where the grains' planes differ, it's the mean of their two slabs. The work to those faces is the work of that cleaving less the boundary's energy.", "work_of_cleaving_the_perfect_crystal_J_m2": 4.16, "work_of_separation_to_those_faces_J_m2": 3.35}, "r²SCAN_form": {"about": "A bond joins atoms within 3.52 Å. An atom is disturbed if its nearest shells, of twelve or more atoms, lie, as a root mean square, over a tenth of the shortest bond from their places in either grain. A hole's radius is the distance from its middle to the nearest nucleus. Counts are for one boundary.", "excess_volume_A3_per_A2": 0.07, "repeat_in_coincidence_cells": 1, "repeat's_area_A2": 57.5, "the_boundary's_plane_is": "no mirror or glide plane", "disturbed_atoms_per_nm2": 36.5, "net_bonds_missing_per_nm2": 3.5, "bonds_cut_in_separation_per_nm2": 47.0, "shortest_distances_A": {"bicrystal": {"Ti–Ti": 2.51}, "bulk": {"Ti–Ti": 2.87}}, "roomiest_hole's_radius_A": {"bicrystal": 2.07, "bulk": 2.05}}, "r²SCAN_sites": {"about": "The 12 most disturbed of the boundary's unlike sites, and then the bulk's.", "columns": ["element", "height_over_the_boundary_A", "in_each_repeat", "bonds", "shortest_bond_A", "mean_bond_A", "voronoi_volume_A3", "moment_muB"], "rows": [["Ti", 0.54, 1, 11, 2.51, 2.86, 16.0, 0.02], ["Ti", -0.26, 1, 11, 2.62, 2.87, 16.5, 0.36], ["Ti", 0.47, 1, 13, 2.83, 3.1, 20.1, -0.53], ["Ti", -0.07, 1, 13, 2.64, 3.04, 18.5, -0.48], ["Ti", -1.48, 1, 11, 2.56, 2.83, 16.1, 0.07], ["Ti", -0.66, 1, 12, 2.62, 2.97, 17.6, 0.25], ["Ti", 0.62, 1, 12, 2.71, 2.89, 16.8, -0.02], ["Ti", 0.76, 1, 12, 2.56, 2.92, 16.9, -0.03], ["Ti", -1.37, 1, 12, 2.7, 2.91, 17.1, -0.18], ["Ti", 1.81, 1, 12, 2.62, 2.89, 17.0, 0.05], ["Ti", -1.46, 1, 12, 2.77, 2.95, 17.9, 0.11], ["Ti", 1.35, 1, 11, 2.72, 2.91, 17.8, 0.21], ["Ti", "bulk", null, 12, 2.87, 2.9, 17.3, 0.0]]}, "r²SCAN_other_forms": [{"repeat_in_coincidence_cells": 1, "boundary_energy_J_m2": 0.814, "excess_volume_A3_per_A2": 0.06}, {"repeat_in_coincidence_cells": 1, "boundary_energy_J_m2": 0.916, "excess_volume_A3_per_A2": 0.12}], "r²SCAN_structure": {"about": "The relaxed bicrystal, in Cartesian Å. One boundary lies at z = 12.72, and the other at about 0.", "cell": [[5.489, 0.0, 0.0], [1.57, 10.468, 0.0], [0.0, 0.0, 25.447]], "atoms": ["Ti 2.65 5.16 0.47", "Ti 2.53 10.34 0.54", "Ti 1.81 2.46 0.62", "Ti 4.40 1.69 0.76", "Ti 5.33 4.23 1.35", "Ti 3.73 7.70 1.81", "Ti 6.50 7.13 1.95", "Ti 2.95 0.03 2.39", "Ti 1.71 9.65 2.80", "Ti 3.45 2.87 3.03", "Ti 0.70 1.95 3.10", "Ti 4.44 5.69 3.53", "Ti 1.68 4.85 3.56", "Ti 5.14 8.37 4.21", "Ti 2.42 7.54 4.39", "Ti 4.39 0.70 4.85", "Ti 3.23 10.39 5.03", "Ti 5.20 3.48 5.32", "Ti 2.41 2.63 5.59", "Ti 5.98 6.18 5.96", "Ti 3.21 5.36 6.14", "Ti 6.74 8.95 6.56", "Ti 3.98 8.12 6.76", "Ti 0.46 1.29 7.26", "Ti 3.20 0.48 7.44", "Ti 1.30 4.01 7.78", "Ti 4.03 3.18 7.97", "Ti 2.05 6.82 8.50", "Ti 4.80 5.94 8.53", "Ti 2.80 9.53 8.88", "Ti 5.49 8.72 9.11", "Ti 1.99 1.91 9.79", "Ti 4.74 1.01 9.85", "Ti 2.88 4.64 10.10", "Ti 5.62 3.96 10.32", "Ti 3.67 7.23 10.96", "Ti 1.51 9.22 11.24", "Ti 6.37 6.46 11.26", "Ti 4.29 9.96 11.35", "Ti 4.17 2.52 12.06", "Ti 1.91 4.06 12.46", "Ti 1.42 1.47 12.66", "Ti 4.41 5.31 13.20", "Ti 4.53 0.12 13.26", "Ti 5.25 8.01 13.35", "Ti 2.65 8.78 13.49", "Ti 1.73 6.24 14.08", "Ti 3.33 2.77 14.53", "Ti 0.56 3.34 14.67", "Ti 4.11 10.44 15.12", "Ti 5.35 0.81 15.53", "Ti 3.61 7.60 15.76", "Ti 6.36 8.52 15.82", "Ti 2.62 4.78 16.25", "Ti 5.38 5.62 16.28", "Ti 1.92 2.10 16.93", "Ti 4.64 2.92 17.11", "Ti 2.67 9.77 17.58", "Ti 3.83 0.08 17.76", "Ti 1.86 6.99 18.04", "Ti 4.65 7.84 18.31", "Ti 1.08 4.29 18.68", "Ti 3.84 5.10 18.87", "Ti 0.32 1.52 19.28", "Ti 3.08 2.34 19.48", "Ti 6.59 9.18 19.98", "Ti 3.86 9.99 20.17", "Ti 5.76 6.46 20.51", "Ti 3.03 7.29 20.69", "Ti 5.01 3.65 21.22", "Ti 2.26 4.52 21.25", "Ti 4.26 0.93 21.61", "Ti 1.57 1.75 21.83", "Ti 5.07 8.56 22.51", "Ti 2.32 9.46 22.57", "Ti 4.18 5.83 22.82", "Ti 1.44 6.51 23.04", "Ti 3.39 3.24 23.69", "Ti 5.55 1.25 23.96", "Ti 0.69 4.01 23.98", "Ti 2.77 0.51 24.08", "Ti 2.89 7.94 24.79", "Ti 5.15 6.41 25.19", "Ti 5.64 8.99 25.38"]}, "notes_on_the_results": {"doubts": ["The grains are distorted even in their middles (an atom's neighbours lie up to 0.13 Å from their places), so the two boundaries interact. ", "Its other forms may differ from it only in their grains' thickness.", "In r²SCAN the bicrystal is spin-polarised.", "In r²SCAN, PBEsol and RPBE the cleaved cell is spin-polarised."]}, "run_times": ["search for the boundary's low forms, on the learned potential NEP89 (in LAMMPS) and the learned potential PET-MAD, 4 runs: 534 to 1,213 s each on 16 vCPUs (AMD EPYC, Intel Xeon).", "r²SCAN relaxation of the bulk, in our DFT code (2 atoms): 21 s on 16 vCPUs (AMD EPYC).", "r²SCAN relaxation of one form of the boundary, with single points of it and of the perfect crystal, in our DFT code, 6 runs (84 to 92 atoms): 406 to 529 s each on 16 vCPUs (AMD EPYC, AMD EPYC 9R45).", "r²SCAN single points of the bicrystal and the perfect crystal, in our DFT code (84 atoms): 8,379 s on 16 vCPUs (Intel Xeon).", "search for the weakest cut, on the learned potential PET-MAD (84 atoms): 77 s on 16 vCPUs (AMD EPYC).", "r²SCAN relaxation and single point of the cleaved cell, in our DFT code, 2 runs (84 atoms): 24,246 to 25,720 s each on 16 vCPUs (Intel Xeon).", "PBEsol relaxation of the bulk, in our DFT code (2 atoms): 16 s on 16 vCPUs (AMD EPYC).", "PBEsol single points of the bicrystal and the perfect crystal, in our DFT code (84 atoms): 34 s on one H100.", "PBEsol single point of the cleaved cell, in our DFT code (84 atoms): 72 s on one H100.", "RPBE relaxation of the bulk, in our DFT code (2 atoms): 20 s on 16 vCPUs (AMD EPYC).", "RPBE single points of the bicrystal and the perfect crystal, in our DFT code (84 atoms): 33 s on one H100.", "RPBE single point of the cleaved cell, in our DFT code (84 atoms): 124 s on one H100.", "r²SCAN single points of the bicrystal and the perfect crystal, in our DFT code, 2 runs (88 to 92 atoms): 131 to 168 s each on one H100.", "search for the perfect crystal's weakest flat cut, on the learned potential PET-MAD (48 atoms): 31 s on 8 vCPUs (AMD EPYC).", "r²SCAN relaxation and single point of the cleaved cell, in our DFT code (48 atoms): 188 s on one H100."]}